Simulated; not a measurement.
{"formula": "BeTe", "space_group": "P6_3mc", "property": "point defect", "of": {"defect": "Fe on Be's site"}, "method": {"name": "HSE06 supercell at one k-point, with the atoms held where r²SCAN left them after a search in PBEsol, and corrected for its size", "program": "VASP 6.6.1, with our DFT code for the band gap and the permittivities, and pydefect 0.10.1 for the correction", "known_error": "Twelve levels of V to Ni in five semiconductors, none an oxide or halide, lay 0.2 eV too near the valence band on average and up to 0.75."}, "notes": ["Charges from +2 to −4 were calculated, in a supercell of 48 atoms whose images lie 10.3 Å apart. There, at one mean-value k-point, away from Γ, VASP relaxed 36 defect structures with PBEsol, and then, with r²SCAN, the best at each charge that the defect held. A relaxation stops, often at its first step in the second functional, once it is predicted to gain under 4 meV more in the first or 8 meV in the second, and that gain is counted. One that runs out of steps may have up to 50 meV left. The size correction (after Kumagai and Oba) uses a static permittivity of 7.9 to 8.3 by axis.", "Where Fe has a partly filled d or f shell, its levels are less sure, since its structures and spins come from semilocal functionals, and a hybrid too can misplace such a shell.", "An electron that might trap itself beside it wasn't sought. Only the nearest neighbours are listed, so longer bonds may be left out.", "The remaining notes are on the crystal's structure and ground state.", "The gap in r²SCAN is typically 20 to 30% too narrow, by our tests.", "With spin–orbit coupling a gap in r²SCAN is usually too narrow, so it needn't be nearer the real one than the gap without."], "caution": "Some of these results are doubtful; see the notes after them.", "structure": {"cell": {"a": 3.987, "c": 6.582}, "sites": [["Be", "2b", "1/3", "2/3", 0], ["Te", "2b", "1/3", "2/3", 0.3736]], "relaxed_in": "r²SCAN", "starting_structure": "a calculated one from the Materials Project"}, "values": {"host_band_gap_eV": 2.92, "stable_charges": [0, -1], "transition_levels": [{"charges": "0/-1", "above_valence_band_eV": 1.77, "below_conduction_band_eV": 1.14}]}, "ground_state": {"method": "r²SCAN", "program": "our DFT code", "energy_above_hull_meV_per_atom": 6, "magnetic_order": "none"}, "notes_on_the_results": {"notes": ["VASP then ran HSE06 on five of the defect's structures and on the perfect cell, with the atoms held. Those are the states that were stable in r²SCAN or might become so, with any other spin that lay lowest in PBEsol but that neither of the two could hold, and the hybrid hasn't tested any other charge. The valence-band top is the perfect cell's highest level, moved by r²SCAN's step from its k-point to the true top, and the gap of 2.9 eV is HSE06's by our DFT code. These values leave out spin–orbit coupling, which narrows the ground state's gap by 0.29 eV.", "As the Fermi level rises through the gap, the defect's charge goes from 0 to −1. (0/−1) lies 1.77 eV above the valence-band top and 1.14 eV below the conduction-band bottom. No positive state was found to be stable in the gap (though the crossing (+1/0) lies only 0.31 eV inside the valence band).", "Counting from the valence-band top, the study from r²SCAN's energies, in the same gap, has (+1/0) at 0.19 eV; (0/−1) at 1.61 eV.", "At a charge of 0, with four unpaired electrons and 96% of the atoms' spin on one Fe, it has 4 Te at 2.59 Å, where Be had 4 Te at 2.45 Å. At a charge of −1, with three unpaired electrons and 98% of the atoms' spin on one Fe, it has 4 Te at 2.57 Å, where Be had 4 Te at 2.45 Å.", "In HSE06 some of the charge is in a band at a charge of +2 and −4, so those are left out.", "HSE06 often makes so wide a gap too narrow, by a few tenths of an eV or, in the widest, by over 2 eV, so levels may lie further from one edge or both than is given, and one just inside the true gap may be missed.", "The remaining notes are on the crystal's structure and ground state.", "The crystal lies 6 meV per atom above another structure of this formula, one from the Materials Project in space group F-43m."]}, "run_times": {"this_property": ["Our DFT code, r²SCAN single point (4 atoms, 144 k-points): 3 s on 4 vCPUs (AMD EPYC).", "Our DFT code, HSE06 single point (4 atoms, 144 k-points): 9 s on 16 vCPUs (AMD EPYC).", "Our DFT code, r²SCAN single point with band energies (4 atoms, 320 k-points, bands at 4 k-points): 8 s on 4 vCPUs (AMD EPYC).", "Our DFT code, r²SCAN DFPT Γ-point phonons, permittivity and Born charges with their ground state (4 atoms, 144 k-points, 600-point k-mesh for the density and further k-points of its own for the field's response): 31 s on 4 vCPUs (AMD EPYC).", "pydefect, finite-size charge corrections, 44 runs: 1 to 3 s each on 4 vCPUs (AMD EPYC), summing to 1.7 min.", "Its runs, timed or not, include those on the perfect crystal, and the semilocal search for the defect's structures."]}}